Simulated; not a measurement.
{"film": "amorphous In–Zn oxide (In:Zn = 1:5)", "defect": "one added H", "method": "Plane-wave PAW DFT in VASP 6.6.1, with the potentials In_d, Ga_d_GW, Zn, O and H, at 450 eV, in a periodic amorphous cell of about 72 metal atoms, made self-consistent at the one k-point (¼, ¼, ¼). Each run begins with a rough one in PBEsol, which in a charged cell gives a BRMIX warning, as it starts from neutral atoms. Every run is a single point at a structure that r²SCAN relaxed in our DFT code, in a cell that a learned potential had quenched. A defect's structure is a minimum from a search about one site. It needn't be the lowest there, nor its charge the stable one. The cell has one defect for about 100 O, and a uniform background cancels any charge. Its O are matched to the perfect film's by the least movement, which also names any vacant site, and a distance from the defect is from the nearest of that site and its H. r²SCAN and LAK are meta-GGAs, and HSE06 is a screened hybrid. A shift is a core electron's binding energy, as XPS sees it, less its element's mean in the perfect cell. An initial-state shift has no hole, and is that of the depth of r²SCAN's 1s level, for the metals too. A shift with the hole comes from the cost in total energy of taking an electron from one atom's O 1s, In 3d, Ga 2p or Zn 2p shell and out of the cell, while the valence electrons relax, without spin, and the atoms and the other core electrons are held. That cost less the 1s level's depth is set against its mean over eight O, or two atoms of that metal, drawn at random from the perfect cell, and the difference is added to the initial-state shift. A defect's cell is aligned with the perfect one on the levels of the half of the atoms that lie furthest from the defect. The atoms described are any hydroxyl's O, the nearest metal to any H on metal and, where electrons are trapped, the nearby metal or pair of metals whose spheres gain most s electrons in r²SCAN. Beside an H, those must also match the metals that hold the electrons in our DFT code. If that leaves no O or no metal, the most changed one is added, which is that within 4 Å whose 1s level the defect moves most, up or down. In, Ga and Zn count as bonded to O within 2.65, 2.35 and 2.5 Å, and to H within 2.45, 2.2 and 2.25, and H to O within 1.3.", "film's_making": "The film is modelled by 6 cubic, periodic and stoichiometric cells of 150 atoms, with no surface and no hydrogen of their own. A learned potential cooled each from a melt, at 30 K/ps from 1,900 to 700 K, at no pressure. Most compositions were cooled more slowly, but those like this one then tend to crystallise. 2 more of this film's cells were dropped for beginning to crystallise. r²SCAN relaxed the cells to zero pressure, though a cube keeps a shear stress of about 1 GPa, and aged them: it put a vacancy (neutral, and +2) or a proton at each O, or a hydride beside each metal atom, relaxed, undid that and relaxed again, and kept any form that was over 0.04 eV lower with no O–O or metal–metal bond. A wider search can still find lower ones. A sputtered or ALD film isn't made so, and its structure may differ.", "known_errors": "An initial-state shift can have the wrong sign beside a defect: in our first 450 or so defects, r²SCAN's hole added 0.4 to 1.0 eV at a hydroxyl, and took 0.3 to 1.0 eV from a metal with trapped electrons, 0.2 ± 0.1 from a hydride's metal and 0.1 ± 0.2 from an O beside a vacancy. Beside a charged defect that was alone, with no free carriers, the shifts would be roughly 0.2 eV higher for each positive charge and lower for each negative one, which can be 100% of them, and that isn't added. The few drawn atoms leave the zero of the shifts with a hole unsure by about 0.04 eV, or 8% of a shift of 0.5 eV. In five defects' cells, a cutoff of 600 eV or four k-points moved r²SCAN's shifts by at most 0.01 eV, or 2% of their mean size. Between gases, such shifts were within about 5% of those of PySCF with all electrons, though each metal had only two or three gases. No larger cell was tried, and no second code has repeated a film.", "lab_check": "Against hydroxyls' measured O 1s shifts in eight crystalline hydroxides and oxyhydroxides, r²SCAN's were 14% (0.16 eV) off on average, mostly too small, which passes our bar of 25%. LAK's and HSE06's were 12% off. In amorphous InGaZnO₄, ZnGa₂O₄ and ZnAl₂O₄, seven separations of O 1s from a metal's line, less the same in that metal's own oxide, were 92% (0.23 eV) off in r²SCAN, which misses that bar, though the sources themselves scatter by 0.1 to 0.3 eV. The shifts of metal–metal bonds in GaSe and InSe had the right sign and were 33% too small, but are too few for a test. No shift at a vacancy or a hydride was checked.", "series": "XPS shifts: added H atoms in amorphous In–Zn oxide (In:Zn = 1:5)", "cell": {"name": "cell 6, site 99", "atoms_with_no_defect": "In12 Zn60 O78", "side_Å": 12.22, "film's_density_g/cm³": 5.92}, "charge": "−1", "hydrogen_is": "H on metal", "atoms_within_4_Å_of_the_defect_or_described_below,_by_their_numbers_in_this_cell,_xyz_in_Å": "H 150: 0.00 0.00 0.00; Zn 27: -1.11 -0.88 -0.86; Zn 36: 0.89 -0.91 1.09; O 131: -0.24 2.58 0.27; O 147: 2.15 -1.72 -0.21; O 130: -0.53 -2.05 1.82; O 79: -2.23 0.54 -1.66; Zn 70: -1.51 2.27 -1.07; O 127: -0.33 -1.63 -2.50; Zn 59: 1.56 -1.75 -2.02; O 115: -2.74 -1.57 0.04; Zn 69: 1.62 2.75 0.36; O 125: 2.44 -0.37 2.16; O 99: -1.20 0.12 3.10; Zn 16: -2.43 -1.33 1.96; Zn 25: 3.43 -0.16 -0.53; O 74: 2.02 0.07 -2.85; O 124: 3.15 1.76 -0.50; Zn 22: -0.09 1.75 3.25; O 78: 0.72 2.88 -2.51; O 135: 1.55 2.57 2.47; Zn 43: 0.37 -0.23 -3.87; In 2: -3.87 0.47 -0.34; Zn 26: -1.60 3.32 1.37; O 138: -3.10 2.51 0.28", "about_this_form": ["This form came from a search for H on metal, which usually isn't the lowest at this charge: in r²SCAN a hydroxyl beside a metal–metal bond is often lower."], "atoms": [{"line": "O 1s of atom 130", "is": "the most changed O within 4 Å", "neighbours_(and_how_many_O_each_metal_has)": "Zn at 1.89 Å (4 O), Zn at 1.94 Å (4 O), Zn at 1.96 Å (3 O), Zn at 2.04 Å (5 O)", "from_the_defect_Å": 2.79, "in_the_perfect_film": "Zn at 1.87 Å (3 O), Zn at 1.97 Å (4 O), Zn at 2.04 Å (4 O), Zn at 2.19 Å (5 O)", "moved_from_there_Å": 0.75, "initial-state_shift_in_r²SCAN_eV": -0.42, "of_which_the_change_from_the_perfect_film_eV": -0.72, "shift_with_the_hole_eV": {"r²SCAN": -0.28, "LAK": -0.32, "HSE06": -0.31}}, {"line": "Zn 2p of atom 27", "is": "the nearest metal to an H on metal", "neighbours": "O at 1.97, 1.98 and 1.99 Å; H at 1.66 Å; nearest metal Zn at 2.80 Å", "from_the_defect_Å": 1.66, "in_the_perfect_film": "O at 1.96, 2.00, 2.00 and 2.04 Å; nearest metal Zn at 2.98 Å", "moved_from_there_Å": 0.47, "initial-state_shift_in_r²SCAN_eV": 0.28, "of_which_the_change_from_the_perfect_film_eV": 0.14, "shift_with_the_hole_eV": {"r²SCAN": 0.02, "LAK": -0.02, "HSE06": 0.01}}], "other_atoms_within_4_Å": {"columns": "the atom (and its neighbours), its distance from the defect in Å, its initial-state shift in r²SCAN, and the change in that from the perfect film, in eV", "rows": ["Zn 36 (3 O and 1 H, was 3 O) 1.68 0.14 -0.51", "O 131 (Zn3) 2.60 -0.85 -0.17", "O 147 (Zn4) 2.76 -0.04 -0.02", "O 79 (InZn3) 2.83 -0.20 -0.09", "Zn 70 (4 O) 2.93 -0.37 0.04", "O 127 (Zn4) 3.00 0.19 -0.03", "Zn 59 (4 O) 3.10 -0.05 0.06", "O 115 (In2Zn2) 3.16 -0.05 0.16", "Zn 69 (4 O) 3.21 0.01 0.07", "O 125 (In2Zn) 3.28 -0.43 -0.14", "O 99 (InZn3) 3.33 -0.21 -0.34", "Zn 16 (5 O) 3.39 0.08 -0.23", "Zn 25 (4 O) 3.47 0.08 0.15", "O 74 (InZn3) 3.49 -0.39 0.04", "O 124 (InZn3) 3.65 0.46 0.14", "Zn 22 (4 O) 3.69 0.09 0.04", "O 78 (In2Zn) 3.88 -0.36 -0.08", "O 135 (InZn3) 3.89 0.59 0.14", "Zn 43 (4 O) 3.90 0.01 -0.04", "In 2 (6 O) 3.91 0.11 0.10", "Zn 26 (4 O) 3.93 -0.33 -0.05", "O 138 (InZn3) 3.99 -0.58 0.06"]}, "initial-state_shifts_in_r²SCAN_of_the_cell's_78_O": {"mean_change_from_the_perfect_film_of_the_13_within_4_Å_eV": -0.08, "greatest_eV": {"here": 0.59, "at_the_same_sites_in_the_perfect_film": 0.56}, "number_over_+0.8_eV": {"here": 0, "at_the_same_sites_in_the_perfect_film": 0}}, "rough_addition_to_the_shifts_beside_the_defect_if_it_were_alone,_with_no_background_or_free_carriers,_as_a_point_charge_in_the_film's_calculated_static_permittivity_eV": -0.23, "mean_seconds_for_one_hole_on_16_vCPUs,_with_the_last_two_starting_from_r²SCAN's_orbitals": {"the start in PBEsol": 167, "r²SCAN": 268, "LAK": 463, "HSE06": 1896}, "run_times": ["r²SCAN ground state, with core levels and field gradients, in VASP, 2 runs (150 to 151 atoms): 378 to 516 s each on 16 vCPUs (AMD EPYC).", "single points with a core hole in r²SCAN, then LAK, then HSE06, in VASP, 2 runs (151 atoms): 2,713 to 2,878 s each on 16 vCPUs (AMD EPYC).", "LAK ground state, with core levels and field gradients, in VASP (151 atoms): 421 s on 16 vCPUs (Intel Xeon).", "HSE06 ground state, with core levels and field gradients, in VASP (151 atoms): 2,101 s on 16 vCPUs (AMD EPYC)."]}